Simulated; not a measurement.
{"formula": "RbYMnWO6", "space_group": "P2_1", "property": "refractive index and optical absorption", "method": {"name": "r²SCAN+U by independent particles, moved to HSE06's gap, without excitons, local fields, phonons or spin–orbit coupling", "program": "dft", "known_error": "We have no test on magnets, and in our tests on 54 other crystals with direct gaps over 1.2 eV, it missed the refractive index measured below the gap by 3% on average."}, "notes": ["In a magnet one shift for all transitions is crude, and those within an ion's own shell, which colour many such crystals, are missing. If p, d or f levels of W form a band edge, spin–orbit coupling mixes them, which can brighten a weak or forbidden transition, though not one that parity forbids, and can shrink the spread between polarisations.", "Spin–orbit coupling, which is left out, narrows the band gap by an estimated 0.09 eV, and may move the onsets by as much.", "The onsets share the error of HSE06's gap. In our tests on 44 magnetic insulators of 3d metals, HSE06 missed the measured gap, mostly an edge of absorption, by 0.7 eV on average, and was usually too wide.", "The remaining notes are on the crystal's structure and ground state.", "In our tests on oxides of divalent Mn or Ni, the gap in r²SCAN with a U was mostly too narrow, by up to 1.8 eV.", "r²SCAN+U can choose the wrong magnetic order, or give one to a crystal that really has none."], "structure": {"cell": {"a": 5.36, "b": 5.536, "c": 9.556, "beta": 92.99}, "sites": [["Rb", "2a", 0.2349, 0, 0.0126], ["Y", "2a", 0.2684, 0.0528, 0.5003], ["Mn", "2a", 0.2558, 0.5038, 0.6984], ["W", "2a", 0.2196, 0.4932, 0.2756], ["O", "2a", 0.0617, 0.1897, 0.2615], ["O", "2a", 0.0735, 0.169, 0.7348], ["O", "2a", 0.1333, 0.448, 0.4916], ["O", "2a", 0.2952, 0.5115, 0.0957], ["O", "2a", 0.4271, 0.7626, 0.3485], ["O", "2a", 0.4836, 0.7916, 0.651]], "relaxed_in": "r²SCAN+U (U = 1.7 eV on Mn and 3 eV on W)", "starting_structure": "a calculated one from the Materials Project"}, "values": {"refractive_index_at_long_wavelengths": 2.02, "electronic_permittivity": 4.08, "refractive_index_at_589_nm": 2.08, "refractive_index_at_589_nm_by_polarisation": {"nearly perpendicular to the ab plane": 2.01, "at 4° from a": 2.11, "along b": 2.13}, "birefringence_at_long_wavelengths": 0.09, "birefringence_at_589_nm": 0.123, "abbe_number": 20, "onset_of_direct_absorption_at_1_per_μm_eV": 3.56, "onset_above_band_gap_eV": 0.13, "onset_of_direct_absorption_at_10_per_μm_eV": 3.75, "direct_absorption_at_589_nm_per_μm": 0, "efficiency_of_an_ideal_solar_cell_0.5_μm_thick_by_direct_absorption_percent": 1.0}, "ground_state": {"method": "r²SCAN+U", "program": "dft", "energy_above_hull_meV_per_atom": 27, "magnetic_order": "antiferromagnetic"}, "notes_on_the_results": {"notes": ["Every transition is moved up by 0.87 eV, which makes the least direct gap 3.56 eV, as in HSE06. The band gap in HSE06 is 3.42 eV, and without phonons nothing is absorbed between the two.", "The transition across r²SCAN+U's least direct gap is weak: its Kane energy 2|p|²/m is 0.08 eV, as a mean over polarisations. Several states lie at each end, and the Kane energy is summed over those at one end. The first transition at that point whose mean Kane energy is 1 eV or more lies 2.45 eV higher.", "Some polarisation reaches 1 per μm at 3.56 eV, and at 4.16 eV all of them do, a spread of 0.61 eV. The first polarisation lies along b and the last at 5° from c, 90° apart.", "Up to 11 eV, the mean ε₂, smoothed by 0.1 eV, has peaks of 2.2 at 3.9 eV and 5.0 at 6.3 eV."]}, "run_times": {"this_property": ["HSE06 single point with band energies (40 atoms, 12 k-points, bands at 7 k-points, spin-polarised): 1.9 min on 32 vCPUs (AMD EPYC).", "r²SCAN+U single point with independent-particle optics (40 atoms, 72 k-points, 351 bands, k·p interpolation between the k-points, spin-polarised): 6.9 min on 16 vCPUs (Intel Xeon).", "r²SCAN+U single point with independent-particle optics (40 atoms, 72 k-points, 1 k-point for the optics, 123 empty bands, spin-polarised): 75 s on 16 vCPUs (AMD EPYC).", "Together these used 3.2 vCPU-hours."]}}